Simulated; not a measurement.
{"formula": "MgSiO3", "space_group": "Pbcn", "property": "Bader charges", "method": {"name": "r²SCAN, with Bader's analysis of the density", "program": "our DFT code", "known_error": "In our tests on over 100 crystals, our DFT code's and VASP's mean charges of an element differed by 0.01 e in the median, and by about 0.3 e at most, in perchlorates, where our DFT code's match a calculation with all the electrons."}, "notes": ["A Bader charge is not an oxidation state: in a salt it's usually smaller, and in an alloy it also counts how the atoms share the space.", "Our own script averages the atoms' charges, and gives any maximum of the density on a bond between two like atoms of a non-metal or metalloid to those atoms.", "The remaining notes are on the crystal's structure and ground state.", "A real form can lie above another if it is made at high pressure or temperature. DFT can also misrank two forms, as r²SCAN puts rutile above anatase, and hcp Co above bcc.", "The gap in r²SCAN is typically 20 to 30% too narrow, by our tests."], "caution": "The crystal's structure or ground state is in some doubt; see the notes after the results.", "structure": {"cell": {"a": 9.264, "b": 8.727, "c": 5.318}, "sites": [["Mg", "4c", 0, 0.0962, 0.25], ["Mg", "4c", 0, 0.7372, 0.25], ["Si", "8d", 0.2078, 0.4088, 0.0662], ["O", "8d", 0.1181, 0.0939, 0.5783], ["O", "8d", 0.123, 0.2502, 0.0696], ["O", "8d", 0.1505, 0.5247, 0.2899]], "relaxed_in": "r²SCAN", "starting_structure": "a calculated one from the Materials Project"}, "values": {"mean_charges_e": {"Mg": 1.77, "Si": 3.33, "O": -1.7}, "mean_basin_volumes_Å3": {"Mg": 4.8, "Si": 2.8, "O": 15.4}}, "ground_state": {"method": "r²SCAN", "program": "our DFT code", "energy_above_hull_meV_per_atom": 6, "magnetic_order": "none"}, "notes_on_the_results": {"notes": ["The remaining notes are on the crystal's structure and ground state.", "The crystal's relaxation moved far from the starting structure.", "The crystal lies 6 meV per atom above another structure of this formula, a measured one (COD 1548551) in space group P2_1/c."]}, "run_times": {"this_property": ["Our DFT code, r²SCAN single point with Bader charges (40 atoms, 90 k-points): 39 s on 16 vCPUs (Intel Xeon)."]}}